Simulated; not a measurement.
{"formula": "SnBi2Te", "space_group": "P4/nmm", "property": "relaxed structure and formation energy", "method": {"name": "r²SCAN+rVV10", "program": "our DFT code", "known_error": "On compounds with a large volume per atom in our tests, it missed measured formation enthalpies by 0.06 eV per atom and volumes by 1.7% on average. Its competing phases and elements may have used any of our builds. Put on one zero, their energies agreed within 0.13 meV per atom in nine of ten, but about one magnetic run in fifty ended in another state."}, "notes": ["The hull is built from a list of measured and predicted phases of these elements, in the same method. Most of those were relaxed by a learned potential and then loosely by DFT, which in a few left the potential's cell as it was.", "Without spin–orbit coupling, which lowers free atoms of Tl, Pb, Bi and Po, the cohesive energy is too high.", "A label such as Bi1 counts that element's sites, in the structure's order.", "The formation energy is relative to grey Sn, rhombohedral Bi and trigonal Te.", "Our list of phases has no other structure of this formula, so none was compared."], "caution": "Some of these results are doubtful; see the notes after them.", "values": {"formation_energy_eV_per_atom": -0.098, "energy_above_hull_meV_per_atom": 44, "cohesive_energy_eV_per_atom": 2.86, "band_gap_eV": 0.0, "states_at_fermi_level_per_eV_per_atom": null, "unenhanced_sommerfeld_coefficient_mJ_per_K2_per_mol_of_atoms": null, "density_g_per_cm3": 8.31, "volume_Å3_per_atom": 33.19, "magnetic_order": "none", "formation_energy_with_spin_orbit_eV_per_atom": -0.085, "band_gap_with_spin_orbit_eV": 0.0, "states_at_fermi_level_with_spin_orbit_per_eV_per_atom": null, "dimensions_of_bonding": 3, "is_polar": false, "nearest_neighbours_Å": {"Sn–Te": 3.0, "Bi–Bi": 3.09}, "neighbours": {"Sn": "5 Te (1 at 3.00 and 4 at 3.20 Å) and 1 Bi at 3.33 Å", "Bi1": "5 Bi (1 at 3.09 and 4 at 3.22 Å) and 1 Sn at 3.33 Å", "Bi2": "5 Bi (1 at 3.09 and 4 at 3.22 Å) and 1 Te at 3.58 Å", "Te": "5 Sn (1 at 3.00 and 4 at 3.20 Å) and 1 Bi at 3.58 Å [TeSn₅Bi octahedron]"}, "lowest_mixture_of_other_formulas": [{"formula": "SnTe", "space_group": "Fm-3m", "share_of_atoms": 0.5, "formation_energy_eV_per_atom": -0.283, "structure_is_from": "the Materials Project"}, {"formula": "Bi", "share_of_atoms": 0.5}], "energy_above_that_mixture_meV_per_atom": 44}, "structure": {"origin_choice": 2, "cell": {"a": 4.52, "c": 12.996}, "sites": [["Sn", "2c", 0.25, 0.25, 0.1108], ["Bi", "2c", 0.25, 0.25, 0.3669], ["Bi", "2c", 0.25, 0.25, 0.6044], ["Te", "2c", 0.25, 0.25, 0.8797]], "relaxed_in": "r²SCAN+rVV10", "before_relaxation": {"source": "a calculated one from the Alexandria database", "space_group": "P2_1/m", "cell": {"a": 4.542, "b": 4.617, "c": 13.189, "beta": 95.73}, "sites": [["Sn", "2e", 0.2014, 0.25, 0.3908], ["Bi", "2e", 0.1985, 0.25, 0.9008], ["Bi", "2e", 0.3106, 0.25, 0.1362], ["Te", "2e", 0.2882, 0.25, 0.6207]]}}, "notes_on_the_results": {"notes": ["DFT reaches this structure both by itself and after a learned potential has taken the relaxation's first steps. No distortion of lower symmetry was looked for, except any that an order of spins or orbitals brings, so the crystal may be unstable against one.", "The values with spin–orbit coupling rest on a further run, with no atom moved. All the others leave it out. In our tests on six compounds, our DFT code and VASP differed by 0.01 eV per atom on average in the coupling's effect on the formation energy. Its states at the Fermi level have no value with spin–orbit coupling, since the further runs, on their own k-points, don't agree well enough with the ground state.", "The crystal's relaxation began in space group P2_1/m with 8 atoms in the primitive cell, and ended within 0.03 Å of the higher symmetry of space group P4/nmm.", "Through its 5 Te, Sn shares edges with 8 Sn, and corners with 4 Sn (Sn–Te–Sn 176°). That count leaves out Bi.", "No moments survive from a start with parallel spins.", "It has no gap, as the valence and conduction bands overlap, by at least 0.19 eV.", "With spin–orbit coupling it has no gap, as the valence and conduction bands overlap by at least 0.07 eV. Without it there is none, as they overlap by at least 0.19 eV. The two overlaps come from different k-points, so a change in them needn't all be the coupling's.", "Its bands, in r²SCAN+rVV10, touch or overlap only slightly, and that functional can close a real gap.", "No value is given for the states at the Fermi level or the Sommerfeld coefficient, since the k-mesh may be too coarse for them."]}, "run_times": {"relaxation_and_ground_state": ["The learned potential PET-MAD, first guess at the structure, which DFT may not use (8 atoms): 12 s on 4 vCPUs (AMD EPYC).", "Our DFT code, r²SCAN+rVV10 single point, 4 runs (8 atoms): from 7 s (50 k-points, light settings) to 21 s (40 k-points, spin-polarised) on 4 vCPUs (AMD EPYC), summing to 55 s.", "Our DFT code, r²SCAN+rVV10 single point (8 atoms, 324 k-points): 8 s on 16 vCPUs (AMD EPYC).", "Our DFT code, r²SCAN+rVV10 relaxation, 7 runs (8 atoms): from 7 s (80 k-points, 2 steps) to 39 s (128 k-points, 19 steps) on 16 vCPUs (AMD EPYC), summing to 2.4 min.", "Our DFT code, r²SCAN+rVV10 single point with band energies, 3 runs (8 atoms, 168 k-points): from 8 s (bands at 50 k-points) to 16 s (bands at 255 k-points) on 16 vCPUs (AMD EPYC), summing to 34 s.", "Our DFT code, r²SCAN+rVV10 single point with density of states (8 atoms, 105 k-points, 840-point k-mesh for the density of states): 15 s on 16 vCPUs (AMD EPYC).", "Our DFT code, r²SCAN+rVV10+SOC single point with density of states (8 atoms, 105 k-points, 840-point k-mesh for the density of states): 3.2 min on 16 vCPUs (AMD EPYC).", "Our DFT code, r²SCAN+rVV10+SOC single point with band energies (8 atoms, 105 k-points, bands at 16 k-points): 12 s on 16 vCPUs (AMD EPYC).", "Together these used 1.9 vCPU-hours."]}}